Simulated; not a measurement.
{"formula": "PbS", "space_group": "Pm-3m", "property": "Bader charges", "method": {"name": "r²SCAN, with Bader's analysis of the density", "program": "our DFT code", "known_error": "In our tests on over 100 crystals, our DFT code's and VASP's mean charges of an element differed by 0.01 e in the median, and by about 0.3 e at most, in perchlorates, where our DFT code's match a calculation with all the electrons."}, "notes": ["A Bader charge is not an oxidation state: in a salt it's usually smaller, and in an alloy it also counts how the atoms share the space.", "Our own script averages the atoms' charges, and gives any maximum of the density on a bond between two like atoms of a non-metal or metalloid to those atoms.", "Electrons between the atoms, as in an electride, count as an atom's unless the density has a maximum there.", "The values leave out spin–orbit coupling."], "values": {"mean_charges_e": {"Pb": 1.05, "S": -1.05}, "mean_basin_volumes_Å3": {"Pb": 22.8, "S": 25.3}}, "structure": {"cell": {"a": 3.637}, "sites": [["Pb", "1a", 0, 0, 0], ["S", "1b", 0.5, 0.5, 0.5]], "relaxed_in": "r²SCAN", "starting_structure": "a calculated one from the Materials Project"}, "ground_state": {"method": "r²SCAN", "program": "our DFT code", "energy_above_hull_meV_per_atom": 265, "magnetic_order": "none"}, "notes_on_the_results": {"notes": ["The remaining notes are on the crystal's structure and ground state.", "The crystal lies 265 meV per atom above another structure of this formula, a measured one (COD 9013402) in space group Fm-3m.", "Spin–orbit coupling takes the ground state's density of states at the Fermi level from 0.18 to 0.35 per eV per atom."]}, "run_times": {"this_property": ["Our DFT code, r²SCAN single point with Bader charges (2 atoms, 4,394 k-points): 3 s on 4 vCPUs (AMD EPYC)."]}}